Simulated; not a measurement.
{"formula": "Y2HfZn6", "space_group": "P6/mmm", "property": "magnetic moments under pressure", "method": {"name": "r²SCAN, from cells of slightly less and more volume with the shape and atoms relaxed, at 0 K", "program": "dft", "known_error": "In our tests of r²SCAN on three strongly magnetic metals, the net moment's fall with pressure was within 12% of the measured one in two of them, but three times too small in YFe₂, and in 29 crystals whose d ln m/d ln V was 1 or more, another meta-GGA found no magnetic order in half, and typically differed by a factor of two in the rest."}, "notes": ["The values leave out spin–orbit coupling."], "caution": "The crystal's structure or ground state is in some doubt; see the notes after the results.", "structure": {"cell": {"a": 7.573, "c": 3.372}, "sites": [["Y", "2c", "1/3", "2/3", 0], ["Hf", "1a", 0, 0, 0], ["Zn", "6k", 0.3267, 0, 0.5]], "relaxed_in": "r²SCAN", "starting_structure": "a calculated one from the Alexandria database"}, "values": {"log_moment_slope_with_log_volume": -1.08, "hydrostatic_bulk_modulus_GPa": 85.4}, "ground_state": {"method": "r²SCAN", "program": "dft", "energy_above_hull_meV_per_atom": 42, "magnetic_order": "ferromagnetic"}, "notes_on_the_results": {"notes": ["With 2% less and more volume (steps of 0.02 in ln V), and the shape and atoms relaxed, in the same magnetic order, the pressure changes by +1.77 and −1.64 GPa, which is a bulk modulus of 85.4 GPa. Each 1% of volume changes a by 0.24% and c by 0.52%.", "The integral of the spin density's size, which is 0.07 μB per atom, changes by +1.99% when squeezed and by −2.35% when stretched, so d ln m/d ln V is −1.08. The net moment changes by +0.019 and −0.021 μB per formula unit.", "The remaining notes are on the crystal's structure and ground state.", "DFT often gives a metal weak moments that the real one lacks, so this one's may not be real."]}, "run_times": {"this_property": ["r²SCAN relaxation in a fixed cell, 7 runs (9 atoms, 735 k-points, spin-polarised): from 10 s (1 step) to 23 s (3 steps) on 16 vCPUs, summing to 1.7 min."]}}